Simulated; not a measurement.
{"formula": "GaAs", "space_group": "F-43m", "property": "point defect", "of": {"defect": "Se on As's site"}, "method": {"name": "r²SCAN supercell at one k-point, searched from several starting structures in PBEsol, corrected for its size, and set against HSE06's band edges, with the energies of the states that are stable or nearly so from a larger supercell of 128 atoms", "program": "VASP 6.6.1, with our DFT code for the band edges and the permittivity, and pydefect 0.10.1 for the correction", "known_error": "Twenty donors' levels were 0.15 eV from measured ones on average, but the seven deeper than 0.1 eV were 0.4 off and the worst 1.4; formation energies were 0.5 eV off for Schottky and Frenkel pairs, nearly all in halides, and a like calculation of neutral oxygen vacancies was 0.8 eV off; those tests had no larger supercell."}, "notes": ["A DX centre isn't ruled out, since the search has missed that deep state of charge −1 in other such donors. Only the nearest neighbours are listed, so longer bonds may be left out."], "caution": "Some of these results are doubtful; see the notes after them.", "structure": {"cell": {"a": 5.666}, "sites": [["Ga", "4a", 0, 0, 0], ["As", "4c", 0.25, 0.25, 0.25]], "relaxed_in": "r²SCAN", "starting_structure": "a measured one from the Crystallography Open Database"}, "values": {"host_band_gap_eV": 1.35, "stable_charges": [1, 0], "further_charges_may_be_stable": true, "transition_levels": [{"charges": "+1/0", "above_valence_band_eV": 1.35, "below_conduction_band_eV": 0.01, "kind": "shallow donor"}], "formation_energy_with_fermi_level_at_valence_band_top_eV": {"+1": -0.29, "0": 1.05}, "formation_energy_with_fermi_level_in_mid_gap_eV": 0.38, "growth_for_these_energies": {"favours_the_defect": "most", "chemical_potentials_from_elements_at_0_K_eV": {"Se": -1.39, "As": -0.91}, "in_equilibrium_with": ["solid GaSe from the Materials Project"]}}, "measured": ["Measured on GaAs (zincblende, F-43m): defect level below the conduction band 0.0059 eV (for Se, donor).", "Measured on GaAs (F-43m): defect level below the conduction band 0.005 eV (for Se, shallow donor, activation energy).", "Measured on GaAs (F-43m): defect level below the conduction band 5.816 meV (for Se, donor, As site).", "Measured on GaAs (F-43m): defect level below the conduction band 5.89 meV (for Se, shallow donor).", "Measured on GaAs (zincblende, F-43m): defect level below the conduction band 0.00589 eV (for Se, donor)."], "ground_state": {"method": "r²SCAN", "program": "our DFT code", "energy_above_hull_meV_per_atom": 0, "magnetic_order": "none"}, "notes_on_the_results": {"notes": ["Charges from +1 to −3 were calculated, in a supercell of 54 atoms whose images lie 12.0 Å apart. There, at one mean-value k-point, away from Γ, VASP relaxed 17 defect structures with PBEsol, and then, with r²SCAN, the best at each charge that the defect held. A relaxation stops, often at its first step in the second functional, once it is predicted to gain under 4 meV more in the first or 8 meV in the second, and that gain is counted. One that runs out of steps may have up to 50 meV left. The size correction (after Kumagai and Oba) uses a static permittivity of 13.6.", "Aligned by the mean electrostatic potential, HSE06's valence-band top lies 0.16 eV below r²SCAN's, and its conduction-band bottom 0.25 eV above r²SCAN's, whose gap is 0.94 eV with the supercell's settings. Unless it is said below, a deep level stays put while those edges move, so its depth changes by that edge's shift.", "With r²SCAN, VASP also relaxed the states that are stable or nearly so in a larger supercell, of 128 atoms whose images lie 16.0 Å apart, and corrected them likewise. That changed their energies by −0.01 eV at +1. The results include those changes, while the structures and any other state's energy are the first cell's. Counting from the valence-band top, the first cell alone gave (+1/0) shallow, under 0.01 eV from the conduction-band bottom by a hydrogen-like model.", "The level (+1/0) is shallow: no deeper state of its electron was found by a search that began in PBEsol, and a hydrogen-like model with a calculated band mass of 0.072 free-electron masses binds it by under 0.01 eV.", "At a charge of +1, it has 4 Ga at 2.56 Å, where As had 4 Ga at 2.45 Å.", "With the Fermi level at the valence-band top, the formation energy is 3.77 eV at a charge of −1, 5.68 eV at −2 and 7.08 eV at −3. By these runs those charges are never stable, and in a larger cell the defect may not keep them.", "With the Fermi level less than 0.29 eV above the valence-band top its energy is below zero, so it would form until it had pushed the Fermi level back.", "The remaining notes are on the crystal's structure and ground state.", "At its size, the gap in r²SCAN is typically 20 to 40% too narrow, by our tests, and can be under half the real one."]}, "run_times": {"this_property": ["Our DFT code, r²SCAN single point (2 atoms, 6×6×6 k-mesh): 3 s on 4 vCPUs (AMD EPYC).", "Our DFT code, HSE06 single point with band energies (2 atoms, 7×7×7 k-mesh, bands at 1 k-point): 8 s on 16 vCPUs (AMD EPYC).", "Our DFT code, r²SCAN single point with band energies (2 atoms, 7×7×7 k-mesh, bands at 4 k-points): 4 s on 4 vCPUs (AMD EPYC).", "Our DFT code, r²SCAN DFPT Γ-point phonons, permittivity and Born charges with their ground state (2 atoms, 8×8×8 k-mesh, 8×8×8 k-mesh for the density and further k-points of its own for the field's response): 16 s on 4 vCPUs (Intel Xeon).", "pydefect, finite-size charge corrections, 20 runs: 2 to 3 s each on 4 vCPUs (AMD EPYC), summing to 45 s.", "Its runs, timed or not, include those on the perfect crystal, and any on an element, but not those behind its hull of competing phases."]}}